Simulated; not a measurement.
{"formula": "EuSe", "space_group": "Fm-3m", "property": "relaxed structure and ground state", "method": {"name": "rev-vdW-DF2", "program": "VASP 6.6.1", "in_general": "The crystal is relaxed with density functional theory in VASP, a plane-wave PAW code, using rev-vdW-DF2, a nonlocal van der Waals functional, with spin. DFT starts from a learned potential's guess (PET-MAD or PET-OMat) where that lies near the starting structure, and from the starting structure too where the guess goes far. A few collinear magnetic orders are tried wherever a moment survives, and the relaxation keeps the starting symmetry unless such an order lowers it. All this is at 0 K, for perfectly ordered crystals, without zero-point energy, spin–orbit coupling or a Hubbard U. VASP gives the energies, forces and stresses, and our own optimiser moves the atoms and the cell, with the stress corrected for the finite cutoff.", "caveats": ["The ground state's runs didn't search the filling of the open d or f shell, so a state of lower energy, perhaps with a gap, may have been missed."]}, "caution": "Some of these results are doubtful; see the notes after them.", "values": {"volume_Å3_per_atom": 27.61, "density_g_per_cm3": 6.94, "formation_energy_eV_per_atom": -2.101, "band_gap_eV": 0.0, "magnetic_order": "ferromagnetic", "net_spin_moment_μB_per_formula_unit": 6.97, "largest_atomic_spin_moment_μB": 6.75}, "structure": {"cell": {"a": 6.045}, "sites": [["Eu", "4a", 0, 0, 0], ["Se", "4b", 0.5, 0.5, 0.5]], "relaxed_in": "rev-vdW-DF2", "starting_structure": "a measured one from the Crystallography Open Database", "before_relaxation": {"space_group": "Fm-3m", "cell": {"a": 6.191}, "sites": [["Eu", "4a", 0, 0, 0], ["Se", "4b", 0.5, 0.5, 0.5]]}}, "measured": ["Measured at an unlisted temperature: a = 6.191 Å (Wyckoff, Crystal Structures, volume 1, 1963; COD 9008634). The relaxed volume is 6.9% smaller."], "notes_on_the_results": {"notes": ["Relaxed EuSe: space group Fm-3m, 2 atoms in the primitive cell, 27.61 Å³ per atom, 6.94 g/cm³", "Neighbours: Eu has 6 Se at 3.02 Å [EuSe₆ octahedron]. Se has 6 Eu at 3.02 Å.", "Formation energy: −2.101 eV per atom, from bcc Eu (space group Im-3m, antiferromagnetic in rev-vdW-DF2) and trigonal Se (space group P3_121).", "Magnetism: ferromagnetic, with a net moment of 6.97 μB per formula unit (μ₀M = 1.470 T). The pairs that Se bridges at over 140° are Eu–Se–Eu at 6.04 Å (180°). The moments within atomic spheres, whose radii are about 0.4 of each atom's shortest bond and so grow with it, are Eu 6.75, Se −0.06 μB.", "This is the lowest state found from five collinear starts. On the structure relaxed from parallel spins, rougher runs with fewer k-points give the states these energies in meV per Eu, by the share of Eu–Eu pairs that are opposed: parallel, 0; 1/4 at 4.27 Å and half at 6.04 Å, +10.9; 2/3 at 4.27 Å and none at 6.04 Å, +21; half at 4.27 Å and all at 6.04 Å, +25. With each relaxed and with the full k-points, the best other state of short period lies 21 meV per Eu higher. An order that turns over less often, as with two layers up and two down, or unevenly, as with one spin in four, lies closer to parallel spins, at +11.3 meV per Eu with the full k-points, but isn't counted as the best other state. The list leaves out further states, from +28 up.", "Band gap (rev-vdW-DF2): none, as the valence and conduction bands overlap, by at least 0.39 eV. The density of states at the Fermi level, averaged over about 0.1 eV, is 0.50 per eV per atom. Its spin polarisation is 79%, in favour of the majority spin. It isn't a half-metal: the minority spin has a gap of 1.95 eV, but the Fermi level lies 0.26 eV above it. But rev-vdW-DF2 puts europium's filled 4f states too high, which often closes a gap, and makes what is said of the two spins unreliable. The electrons here nearly fill whole bands, so the real crystal may well be a semiconductor."], "on_the_method": {"caveats": ["The density of states at the Fermi level, averaged over about 0.1 eV, is 0.50 per eV per atom. Its spin polarisation is 79%, in favour of the majority spin. It isn't a half-metal: the minority spin has a gap of 1.95 eV, but the Fermi level lies 0.26 eV above it. But rev-vdW-DF2 puts europium's filled 4f states too high, which often closes a gap, and makes what is said of the two spins unreliable."]}}, "run_times": {"this_calculation": ["VASP, rev-vdW-DF2 single point, 8 runs (spin-polarised): from 21 s (2 atoms, 1,024 k-points, light settings) to 8.3 min (8 atoms, 1,024 k-points) on 16 vCPUs, summing to 18 min.", "The learned potential PET-OMat, finite-difference Hessian to precondition DFT's relaxation, 4 runs: from 8 s to 9 s (both of those: 2 atoms) on 4 vCPUs (AMD EPYC), summing to 34 s.", "VASP, rev-vdW-DF2 relaxation, 4 runs (spin-polarised): from 2.5 min (2 atoms, 2,000 k-points, 3 steps) to 15 min (4 atoms, 2,048 k-points, 6 steps) on 16 vCPUs, summing to 24 min.", "VASP, rev-vdW-DF2 single point with band energies (2 atoms, 16×16×16 k-mesh, bands at 77 k-points, spin-polarised): 88 s on 16 vCPUs (AMD EPYC).", "Together these used 12 vCPU-hours."]}}